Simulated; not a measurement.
{"material": "amorphous SiO₂/largely crystalline HfO₂ with an oxide layer of 50% Po and 50% Ta", "family": "dipole layers between amorphous silica and largely crystalline hafnia", "design": {"dopant": "Po", "codopant": "Ta", "share": 50}, "added_cations_1e14_per_cm2": {"Po": 3.63, "Ta": 3.63}, "method": "Learned potentials made this structure. NEP89 quenched the two films, and PET-MAD relaxed them, and then, with every mass set to 25 u, melted the middle of the stack at 5000 K, held it at 3200 K for 4.5 ps, cooled it to 1400 K in 9 ps and then to 100 K, and relaxed it. r²SCAN at 500 eV (PAW, Γ point, dipole correction) then relaxed it for up to 12 steps, towards 0.12 eV/Å. Atoms tagged 0 stayed where the potentials put them, and those tagged 2 moved as one body. The undoped stacks' and crystalline oxides' values were calculated beforehand in the DFT code, with the same PAW files. A threshold shift is the vacuum step of a blank, which is the same stack with a layer of HfO₂, less this stack's.", "check_against_measurements": "This method missed its check: for six elements, differences between mean shifts were 0.32 V off, where 0.25 was allowed and predicting no change gives 0.44. That supports a large change's direction, and not its size. The other quantities are unchecked. No measured shift was compared for Po.", "limits": "There is no silicon channel, gate metal or fixed charge, and the layer was put at the interface by hand. The potentials have no explicit long-range electrostatics. PET-MAD's energies favour large dipoles more than r²SCAN's do, so it probably exaggerates differences between layers. The slab's free faces can set its gap. The melt's height is fixed by an assumed volume for each oxide, which the added thickness mostly repeats.", "note": "This is one small glass. Its step scatters from glass to glass by 0.6 to 1.2 V, depending on the layer, so only the mean of many is a prediction. A state's shares are as the DFT code divides it among the atoms, and another division would give other shares.", "zero_of_the_shifts": "The blank only adds HfO₂ to HfO₂, which should shift nothing, yet its vacuum step lies 0.26 ± 0.05 V from that of the stack with no layer, for an unknown cause. So the zero of these shifts is unsure by about that much, and those from the blank were mostly more negative than the measured ones.", "threshold_shift_of_all_cells_V": {"mean": -0.796, "standard_error": 0.076, "cells": 125, "mean_from_the_stack_with_no_layer": -0.512}, "r2SCAN": {"vacuum_step_hafnia_less_silica_eV": -1.238, "slab_gap_eV": 3.955, "highest_filled_state_shares": {"O": 0.96, "Si": 0.0, "Hf": 0.03, "Ta": 0.0, "Po": 0.01}, "lowest_empty_state_shares": {"O": 0.39, "Si": 0.01, "Hf": 0.04, "Ta": 0.28, "Po": 0.28}, "threshold_shift_V": -0.052, "largest_force_left_eV_per_angstrom": 0.432, "dopants": {"Po": {"effective_coordination_number": 3.89, "oxygen_bond_angstrom": 2.106, "share_of_its_oxygens_on_Si": 0.29, "share_of_its_oxygens_on_Hf": 0.53}, "Ta": {"effective_coordination_number": 5.36, "oxygen_bond_angstrom": 1.962, "share_of_its_oxygens_on_Si": 0.2, "share_of_its_oxygens_on_Hf": 0.65}}, "Si_O_Si_bridges": 43, "oxygens_on_one_Si": 10, "O_O_bonds": 0}, "structure_from_the_learned_potentials": {"cell_angstrom": [10.5, 10.5, 30.0], "elements": "O Si O Si O O O Si Si Si Si O O O O O O O Si O O O O O O O O Si Si O O O Si Si Si Si O O O O O Si O Si Si O O Si O O O Si Si Si O O Si O O O O O O O O O O Si Si O O Si O O O Hf Hf O O O O Hf Hf O O Hf O O O Hf Hf O Hf O O O O O O Hf Hf Hf O Hf Hf O O O O O O O O O Hf Hf Hf O O O O Hf Hf O O O Hf O O Hf O Hf Hf O Hf O O O O Hf O O O O O O O Ta Po O Po Ta O Po O O O Po O O O O O O O O O Ta O Ta", "tags": "00011100100010000111001100100010110000110000111000011111110011111011111012211122112222122111112111222211121111111112222122222211112121212212222211111111111111111111111111", "positions_angstrom": [[5.39, 8.342, 5.922], [2.246, 3.444, 6.006], [2.34, 6.485, 7.99], [3.633, 8.895, 10.941], [8.604, 2.348, 10.576], [3.272, 10.386, 10.342], [1.194, 2.421, 5.288], [0.856, 8.887, 6.504], [7.857, 3.689, 9.954], [4.861, 2.137, 6.62], [2.404, 6.354, 6.36], [0.125, 1.775, 7.613], [9.747, 9.21, 10.373], [1.341, 10.381, 6.066], [5.27, 7.155, 8.237], [6.27, 3.005, 6.632], [5.158, 4.375, 8.48], [3.862, 3.336, 10.515], [2.184, 0.894, 10.975], [6.553, 1.861, 14.65], [3.773, 2.955, 5.713], [7.704, 4.504, 8.516], [9.021, 0.42, 12.313], [2.757, 4.31, 12.732], [3.962, 6.274, 5.992], [1.108, 8.76, 8.102], [2.5, 7.922, 10.258], [6.443, 4.4, 7.485], [5.823, 9.786, 6.535], [7.312, 9.922, 5.946], [7.459, 10.442, 10.29], [1.628, 7.661, 5.766], [5.937, 3.308, 14.34], [3.697, 3.186, 12.118], [0.986, 2.712, 8.593], [5.941, 8.342, 9.093], [6.418, 5.698, 6.493], [5.719, 9.681, 8.164], [0.501, 3.035, 13.433], [8.733, 6.86, 14.31], [4.353, 1.982, 8.171], [0.433, 1.247, 6.11], [5.031, 0.62, 6.062], [8.786, 10.09, 6.499], [10.112, 9.802, 11.843], [5.129, 8.469, 10.457], [3.761, 9.011, 12.546], [1.553, 7.498, 9.003], [9.752, 8.802, 6.236], [9.444, 0.815, 5.647], [1.853, 4.984, 5.67], [1.181, 4.464, 13.082], [10.308, 5.151, 10.288], [9.718, 8.103, 14.432], [1.039, 0.052, 11.757], [1.346, 4.881, 17.139], [7.849, 1.097, 11.344], [6.361, 2.964, 10.063], [0.121, 3.906, 9.24], [8.699, 10.322, 8.114], [7.552, 8.126, 9.235], [7.014, 4.504, 14.261], [5.051, 3.257, 12.971], [0.307, 6.559, 9.594], [1.57, 1.825, 9.819], [2.088, 3.343, 7.604], [0.541, 5.062, 11.724], [8.428, 9.481, 9.461], [4.9, 3.057, 9.33], [1.814, 2.551, 15.858], [6.514, 1.288, 12.161], [5.295, 6.881, 6.635], [9.27, 7.282, 17.151], [7.82, 0.53, 24.708], [7.492, 9.28, 22.895], [7.386, 3.899, 19.258], [5.135, 5.108, 17.082], [0.919, 7.715, 21.075], [10.261, 0.535, 24.657], [4.964, 9.286, 22.698], [3.506, 7.464, 20.969], [7.792, 0.445, 15.393], [1.13, 4.03, 23.183], [2.57, 4.028, 24.71], [5.011, 7.534, 24.657], [8.966, 5.78, 24.283], [0.867, 0.497, 20.985], [7.82, 4.03, 24.712], [2.243, 2.28, 22.896], [4.806, 2.3, 20.658], [9.881, 5.663, 20.626], [0.799, 0.004, 16.669], [10.071, 2.286, 20.5], [0.906, 5.939, 19.368], [2.57, 0.529, 24.709], [3.988, 0.908, 15.122], [7.241, 0.509, 17.173], [8.829, 0.491, 20.67], [7.492, 2.281, 22.896], [3.715, 5.779, 24.284], [3.716, 9.278, 24.283], [6.38, 4.031, 23.185], [0.583, 7.836, 15.346], [2.069, 4.232, 19.073], [9.974, 9.356, 20.589], [2.242, 9.28, 22.895], [6.121, 4.05, 21.054], [8.896, 7.588, 20.458], [6.962, 4.047, 17.179], [3.573, 3.939, 20.486], [4.852, 3.573, 15.564], [0.844, 4.024, 20.978], [5.864, 5.489, 18.949], [6.272, 9.376, 19.153], [7.365, 0.617, 19.15], [1.129, 0.53, 23.184], [8.966, 2.28, 24.285], [10.261, 4.035, 24.654], [10.215, 2.287, 22.699], [3.461, 1.06, 17.844], [7.821, 7.53, 24.709], [1.13, 7.53, 23.182], [8.966, 9.28, 24.284], [2.57, 7.528, 24.708], [10.214, 9.289, 22.698], [10.214, 5.789, 22.698], [4.748, 5.792, 20.594], [8.721, 4.912, 10.648], [6.066, 2.237, 19.123], [4.898, 9.235, 20.571], [2.242, 5.778, 22.895], [2.17, 0.432, 19.224], [6.38, 7.53, 23.184], [3.572, 0.705, 20.597], [6.379, 0.529, 23.183], [6.007, 7.47, 21.032], [7.493, 5.779, 22.897], [10.261, 7.535, 24.654], [3.352, 6.058, 18.95], [3.715, 2.279, 24.285], [4.965, 2.286, 22.701], [5.01, 4.034, 24.656], [5.011, 0.531, 24.656], [4.964, 5.788, 22.7], [9.224, 9.361, 15.403], [10.165, 8.656, 12.971], [1.2, 2.308, 19.09], [2.196, 7.54, 19.545], [8.179, 5.368, 15.762], [6.555, 9.656, 14.338], [5.119, 0.133, 13.367], [1.807, 6.212, 16.014], [8.699, 2.318, 18.956], [0.669, 1.343, 14.67], [2.928, 1.727, 12.194], [6.09, 0.533, 21.073], [3.636, 6.119, 16.012], [7.775, 7.537, 18.608], [6.598, 6.475, 16.356], [3.69, 3.698, 17.755], [3.328, 9.115, 19.166], [0.857, 9.238, 19.043], [1.152, 5.475, 14.348], [8.997, 9.392, 18.516], [9.363, 1.76, 15.31], [8.831, 3.941, 20.854], [1.651, 7.654, 17.449], [0.071, 8.865, 17.132], [8.583, 5.552, 18.989], [3.568, 2.196, 16.401]]}, "structure_after_r2SCAN": {"cell_angstrom": [10.5, 10.5, 30.0], "elements": "O Si O Si O O O Si Si Si Si O O O O O O O Si O O O O O O O O Si Si O O O Si Si Si Si O O O O O Si O Si Si O O Si O O O Si Si Si O O Si O O O O O O O O O O Si Si O O Si O O O Hf Hf O O O O Hf Hf O O Hf O O O Hf Hf O Hf O O O O O O Hf Hf Hf O Hf Hf O O O O O O O O O Hf Hf Hf O O O O Hf Hf O O O Hf O O Hf O Hf Hf O Hf O O O O Hf O O O O O O O Ta Po O Po Ta O Po O O O Po O O O O O O O O O Ta O Ta", "tags": "00011100100010000111001100100010110000110000111000011111110011111011111012211122112222122111112111222211121111111112222122222211112121212212222211111111111111111111111111", "positions_angstrom": [[5.39, 8.342, 5.922], [2.246, 3.444, 6.006], [2.34, 6.485, 7.99], [3.651, 8.922, 10.914], [8.594, 2.483, 10.704], [3.45, 10.434, 10.256], [1.194, 2.421, 5.288], [0.856, 8.887, 6.504], [7.813, 3.744, 9.995], [4.861, 2.137, 6.62], [2.404, 6.354, 6.36], [0.125, 1.775, 7.613], [9.772, 9.224, 10.273], [1.341, 10.381, 6.066], [5.27, 7.155, 8.237], [6.27, 3.005, 6.632], [5.158, 4.375, 8.48], [3.762, 3.392, 10.44], [2.231, 0.815, 10.862], [6.034, 2.056, 14.93], [3.773, 2.955, 5.713], [7.704, 4.504, 8.516], [9.517, 0.577, 12.184], [2.66, 4.298, 12.759], [3.962, 6.274, 5.992], [1.108, 8.76, 8.102], [2.506, 7.959, 10.242], [6.443, 4.4, 7.485], [5.823, 9.786, 6.535], [7.312, 9.922, 5.946], [7.555, 10.577, 10.456], [1.628, 7.661, 5.766], [5.609, 3.456, 14.291], [3.551, 3.204, 12.032], [0.986, 2.712, 8.593], [5.941, 8.342, 9.093], [6.418, 5.698, 6.493], [5.719, 9.681, 8.164], [0.332, 3.073, 13.24], [8.361, 6.978, 14.146], [4.353, 1.982, 8.171], [0.433, 1.247, 6.11], [5.031, 0.62, 6.062], [8.786, 10.09, 6.499], [10.28, 9.711, 11.72], [5.138, 8.443, 10.47], [3.722, 9.097, 12.522], [1.553, 7.498, 9.003], [9.752, 8.802, 6.236], [9.444, 0.815, 5.647], [1.853, 4.984, 5.67], [1.055, 4.495, 13.0], [10.276, 5.192, 10.224], [9.391, 8.186, 14.265], [1.306, -0.293, 11.611], [1.008, 4.966, 16.99], [8.104, 1.163, 11.551], [6.317, 2.979, 10.12], [0.121, 3.906, 9.24], [8.699, 10.322, 8.114], [7.536, 8.215, 9.312], [6.707, 4.62, 14.13], [4.963, 3.13, 12.8], [0.273, 6.593, 9.528], [1.522, 1.741, 9.772], [2.088, 3.343, 7.604], [0.56, 5.145, 11.619], [8.397, 9.58, 9.505], [4.871, 3.068, 9.328], [1.494, 2.646, 15.718], [7.141, 1.166, 12.823], [5.295, 6.881, 6.635], [8.812, 7.486, 16.974], [7.499, 0.644, 24.519], [7.171, 9.394, 22.706], [7.063, 4.021, 19.056], [4.712, 5.3, 16.959], [0.605, 7.848, 20.888], [9.94, 0.649, 24.468], [4.642, 9.4, 22.51], [3.188, 7.563, 20.782], [7.451, 0.624, 15.144], [0.809, 4.144, 22.995], [2.248, 4.143, 24.521], [4.689, 7.648, 24.468], [8.645, 5.894, 24.095], [0.553, 0.605, 20.777], [7.499, 4.144, 24.523], [1.922, 2.394, 22.707], [4.513, 2.412, 20.471], [9.538, 5.772, 20.444], [0.413, 0.097, 16.54], [9.754, 2.397, 20.316], [0.607, 6.038, 19.231], [2.249, 0.643, 24.521], [3.546, 1.06, 14.734], [7.132, 0.587, 16.987], [8.506, 0.626, 20.502], [7.171, 2.395, 22.708], [3.394, 5.893, 24.096], [3.394, 9.392, 24.094], [6.059, 4.145, 22.996], [0.193, 7.892, 15.249], [1.74, 4.322, 18.908], [9.652, 9.479, 20.428], [1.921, 9.394, 22.706], [5.802, 4.166, 20.851], [8.566, 7.692, 20.303], [6.545, 4.205, 17.002], [3.266, 4.052, 20.28], [4.36, 3.898, 15.283], [0.517, 4.119, 20.782], [5.57, 5.683, 18.79], [5.958, 9.495, 18.94], [7.091, 0.743, 18.94], [0.808, 0.644, 22.995], [8.645, 2.394, 24.096], [9.94, 4.149, 24.465], [9.894, 2.401, 22.511], [3.122, 1.104, 17.519], [7.5, 7.644, 24.52], [0.809, 7.644, 22.993], [8.644, 9.394, 24.095], [2.249, 7.642, 24.519], [9.893, 9.403, 22.509], [9.892, 5.903, 22.509], [4.418, 5.901, 20.415], [8.691, 4.995, 10.621], [5.762, 2.338, 18.919], [4.579, 9.371, 20.369], [1.921, 5.892, 22.706], [1.844, 0.54, 18.965], [6.058, 7.644, 22.995], [3.254, 0.859, 20.307], [6.058, 0.643, 22.994], [5.702, 7.604, 20.816], [7.172, 5.893, 22.709], [9.94, 7.649, 24.466], [3.051, 6.154, 18.734], [3.394, 2.393, 24.097], [4.644, 2.4, 22.512], [4.689, 4.148, 24.468], [4.69, 0.646, 24.467], [4.642, 5.903, 22.511], [8.904, 9.532, 15.078], [10.036, 8.567, 12.816], [0.884, 2.409, 18.886], [1.868, 7.653, 19.372], [7.758, 5.575, 15.638], [5.991, 9.769, 14.52], [4.869, 0.276, 13.275], [1.454, 6.327, 15.892], [8.4, 2.455, 18.76], [0.342, 1.442, 14.514], [2.799, 1.748, 12.081], [5.756, 0.643, 20.883], [3.274, 6.341, 15.887], [7.381, 7.669, 18.518], [6.173, 6.65, 16.2], [3.377, 3.756, 17.568], [3.012, 9.222, 18.98], [0.538, 9.334, 18.877], [0.892, 5.53, 14.222], [8.672, 9.499, 18.428], [9.054, 1.936, 15.075], [8.5, 4.054, 20.674], [1.268, 7.743, 17.322], [-0.325, 8.972, 17.011], [8.262, 5.681, 18.78], [3.264, 2.324, 16.157]]}, "run_times": ["melt and quench of 2 cells with the learned potential PET-MAD, 64 runs (170 atoms): 2,126 to 9,686 s each on 4 vCPUs (AMD EPYC, Intel Xeon).", "r²SCAN relaxation, 126 runs (170 atoms): 477 to 2,727 s each on 16 vCPUs (AMD EPYC, Intel Xeon).", "HSE06 single point, 4 runs (170 atoms): 732 to 1,342 s each on 16 vCPUs (AMD EPYC, Intel Xeon)."]}